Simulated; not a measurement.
{"formula": "MnPO4", "space_group": "Pnma", "property": "band gap and magnetic moments under pressure", "method": {"name": "r²SCAN+U (U = 1.7 eV on Mn), from cells of slightly less and more volume with the shape and atoms relaxed, at 0 K", "program": "dft", "known_error": "In our tests of r²SCAN on nine mostly stiff crystals without moments, the gap's dE/d ln V was on average 1.0 eV from the measured one and its dE/dP 7 meV per GPa, though a soft crystal's error per GPa can be many times that, and those tests say nothing of a magnet's slopes."}, "notes": ["The remaining notes are on the crystal's structure and ground state.", "In our tests on oxides, the gap in r²SCAN with a U missed measured ones by 0.5 eV on average, and was about as often too wide as too narrow.", "r²SCAN+U can choose the wrong magnetic order, or give one to a crystal that really has none."], "caution": "Some of these results are doubtful; see the notes after them.", "values": {"gap_slope_with_pressure_meV_per_GPa": -19.4, "gap_slope_with_log_volume_eV": 0.94, "least_direct_gap_slope_with_log_volume_eV": 0.91, "log_moment_slope_with_log_volume": 0.18, "hydrostatic_bulk_modulus_GPa": 48.5}, "structure": {"cell": {"a": 9.681, "b": 5.941, "c": 4.812}, "sites": [["Mn", "4c", 0.2133, 0.25, 0.0839], ["P", "4c", 0.4023, 0.25, 0.6013], ["O", "4c", 0.0583, 0.25, 0.8505], ["O", "4c", 0.3773, 0.25, 0.2874], ["O", "8d", 0.1673, 0.5476, 0.2478]], "relaxed_in": "r²SCAN+U (U = 1.7 eV on Mn)", "starting_structure": "a calculated one from the Open Quantum Materials Database"}, "ground_state": {"method": "r²SCAN+U", "program": "dft", "energy_above_hull_meV_per_atom": 16, "band_gap_eV": 1.49, "magnetic_order": "antiferromagnetic"}, "notes_on_the_results": {"notes": ["With 2% less and more volume (steps of 0.02 in ln V), and the shape and atoms relaxed, in the same magnetic order, the pressure changes by +1.06 and −0.88 GPa, which is a bulk modulus of 48.5 GPa. Each 1% of volume changes a by 0.32%, b by 0.28% and c by 0.41%.", "The r²SCAN+U gap changes by −16 meV when squeezed and by +21 meV when stretched, so dE/d ln V is 0.94 eV and dE/dP is −19.4 meV per GPa.", "The least direct gap changes by −16 meV when squeezed and by +20 meV when stretched, so its dE/d ln V is 0.91 eV and its dE/dP is −18.7 meV per GPa.", "The integral of the spin density's size, which is 0.69 μB per atom, changes by −0.34% when squeezed and by +0.38% when stretched, so d ln m/d ln V is 0.18.", "Its elastic constants didn't settle whether the structure is mechanically stable, and these results are for it with its symmetry kept.", "A slope of under 1 eV in the volume is within the method's error, so even its sign is unsure.", "The remaining notes are on the crystal's structure and ground state.", "The crystal lies 16 meV per atom above another structure of this formula, one built by analogy with a form of MnAsO₄, in space group P2_1/c."]}, "run_times": {"this_property": ["r²SCAN+U relaxation in a fixed cell, 6 runs (24 atoms, 144 k-points, spin-polarised): from 35 s (2 steps) to 90 s (6 steps) on 16 vCPUs (AMD EPYC), summing to 6.8 min.", "r²SCAN+U single point with band energies, 3 runs (24 atoms, 144 k-points, bands at 72 k-points, spin-polarised): 48 to 51 s each on 16 vCPUs (AMD EPYC), summing to 2.5 min.", "Together these used 2.5 vCPU-hours."]}}